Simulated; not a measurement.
{"formula": "Cu12Zn3Ge", "space_group": "P4/mmm", "property": "plasma frequency and Fermi velocity", "method": {"name": "r²SCAN", "program": "The DFT code and BoltzTraP2 26.3.1", "known_error": "In our tests on 28 metals, its plasma frequencies missed the measured ones by 13% in the median and were mostly too high, most of all in the magnets Fe and FeSn, at 1.7 and 2.6 times the measured."}, "notes": ["BoltzTraP2 interpolated the bands from 4732 irreducible k-points. The sums over the Fermi surface are at 300 K, without spin–orbit coupling. The plasma frequency is Drude's, unscreened. All electrons are taken to have one mean free path λ, which isn't calculated. Correlations that make electrons heavier are left out."], "values": {"plasma_frequency_eV": 7.39, "rms_fermi_velocity_1e5_m_per_s": 9.35, "resistivity_times_mean_free_path_1e-16_ohm_m2": 8.7, "lowest_plasma_frequency_eV": 7.0, "highest_plasma_frequency_eV": 7.58, "resistivity_times_mean_free_path_along_best_axis_1e-16_ohm_m2": 8.31, "resistivity_times_mean_free_path_along_worst_axis_1e-16_ohm_m2": 9.6}, "structure": {"cell": {"a": 3.654, "c": 14.399}, "sites": [["Cu", "1a", 0, 0, 0], ["Cu", "1b", 0, 0, 0.5], ["Cu", "2g", 0, 0, 0.2487], ["Cu", "4i", 0, 0.5, 0.1241], ["Cu", "4i", 0, 0.5, 0.3736], ["Zn", "1c", 0.5, 0.5, 0], ["Zn", "2h", 0.5, 0.5, 0.2481], ["Ge", "1d", 0.5, 0.5, 0.5]], "relaxed_in": "r²SCAN", "starting_structure": "a calculated one from the Alexandria database"}, "ground_state": {"method": "r²SCAN", "program": "dft", "energy_above_hull_meV_per_atom": 8, "magnetic_order": "none"}, "notes_on_the_results": {"notes": ["The plasma frequency is 7.58 eV in the ab plane and 7.00 along c, with a root mean square of 7.39. On their own k-mesh, these sums have 0.29 states per eV and atom at the Fermi level.", "The resistivity times λ is 8.31 × 10⁻¹⁶ Ω m² in the ab plane and 9.60 along c, with a harmonic mean of 8.70."]}, "run_times": {"this_property": ["r²SCAN single point with band energies, 21 runs (16 atoms, 256 k-points): from 14 s (bands at 56 k-points) to 1.7 min (bands at 592 k-points) on 16 vCPUs (Intel Xeon), summing to 18 min.", "BoltzTraP2, band interpolation and Boltzmann transport, 5 runs (16 atoms, 9 bands): from 14 s (56 irreducible k-points) to 37 s (1,710 irreducible k-points) on 4 vCPUs (AMD EPYC), summing to 98 s.", "BoltzTraP2, band interpolation and Boltzmann transport (16 atoms, 9 bands, 4,732 irreducible k-points): 1.8 min on 32 vCPUs (Intel Xeon).", "Together these used 5.8 vCPU-hours."]}}